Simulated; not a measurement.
{"formula": "Ba4Ge3S9Cl2", "space_group": "P6_3", "property": "the band gap in LAK, TASK, mTASK or HLE17, semilocal stand-ins for a hybrid", "method": {"name": "a meta-GGA made for gaps, starting from the crystal as relaxed in r²SCAN+rVV10", "program": "VASP 6.6.1", "settings": {"functional": "mTASK"}, "run_in": "mTASK", "in_general": "Each meta-GGA is self-consistent on the ground state's structure and magnetic order, without spin–orbit coupling. Against measured gaps, our mean signed errors for s–p semiconductors and for insulators over 4.5 eV were: TASK +0.1 and −0.5 eV, mTASK +0.4 and +0.5, LAK −0.2 and −2.4, HLE17 −0.3 and −1.7, and r²SCAN −0.6 and −2.5. All were low for oxides with empty d shells, and TASK averaged −0.7 in oxides and fluorides. VASP gives the levels, and our own scripts find the band edges. Any check in GPAW calls Libxc through a wrapper of our own for LAK and HLE17, and makes some of its PAW files afresh."}, "values": {"band_gap_in_mTASK_in_eV": 4.12, "excess_of_the_least_direct_gap_over_the_band_gap_in_mTASK_in_eV": 0.02}, "structure": {"cell": {"a": 9.787, "c": 12.058}, "sites": [["Ba", "2b", "1/3", "2/3", 0], ["Ba", "6c", 0.076, 0.3294, 0.6836], ["Ge", "6c", 0.1154, 0.4459, 0.3524], ["S", "6c", 0.0707, 0.7535, 0.9393], ["S", "6c", 0.0863, 0.4241, 0.1738], ["S", "6c", 0.1147, 0.6635, 0.4164], ["Cl", "2a", 0, 0, 0.2196], ["Cl", "2b", "1/3", "2/3", 0.7411]], "relaxed_in": "r²SCAN+rVV10", "starting_structure": "a measured one from the Crystallography Open Database"}, "notes_on_the_results": {"notes": ["Band gap in mTASK, by VASP, on the structure that r²SCAN+rVV10 gave: 4.12 eV, indirect, from K to Γ. The least direct gap is 4.15 eV, at Γ.", "Band gap in r²SCAN+rVV10 itself, by our DFT code in the ground state: 3.05 eV, indirect, from M to Γ."]}, "run_times": {"this_calculation": ["VASP, mTASK ground state and band-edge search (36 atoms, 18 k-points): 53 min on 16 vCPUs (AMD EPYC)."]}}